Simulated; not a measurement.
{"formula": "Ba2AgScO4", "space_group": "P4/mmm", "property": "lattice thermal conductivity", "of": {"temperature_K": 300}, "method": {"name": "the phonons' Boltzmann equation with three-phonon, four-phonon and isotope scattering, and wave-like tunnelling between branches, on forces from r²SCAN", "program": "The DFT code, phono3py 4.13 and FourPhonon 1.3, with our own scripts for the force constants", "known_error": "In our test of r²SCAN near 300 K on 7 crystals with such strongly damped phonons, it was typically a factor of 1.4 from the measured value, and mostly too low."}, "notes": ["The crystal is taken as perfectly ordered, and any mixing of its elements on one kind of site, as in a solid solution, would usually lower the conductivity, and greatly if their masses differ widely.", "The conductivity is a mean over directions, for the perfect lattice as it is at 0 K, whether or not that survives to this temperature.", "The force constants were fitted to the forces in 90 randomly displaced supercells, with Born charges found by perturbation theory with r²SCAN.", "The strongest bonds set the cubic forces' share, which says little of a loosely held atom.", "The carriers' medians are weighted by the heat that each mode carries, and that of the free path needn't be the product of the other two. These medians follow whichever modes still carry the heat, so more scattering can raise them.", "Branches are counted from the lowest at each wavevector.", "The phonons' mesh has 1,183 wavevectors, and a listed mode's share of the heat is that of all its equivalent wavevectors together. The modes nearest Γ also stand for the longer waves that the mesh misses, so their shares, and those of the lowest frequencies, depend on the mesh.", "Tunnelling between branches is in the conductivity, and is left out of the shares of the heat and of the medians.", "The grains' walls are taken to scatter every phonon. The values by axis within one grain have the bulk crystal's tunnelling.", "Wavevectors q are in the reciprocal axes of the conventional cell.", "The remaining notes are on the crystal's structure and ground state.", "r²SCAN puts Cu's and Ag's filled d levels too high, so such a compound's gap is typically 0.8 to 1.5 eV too narrow, and can close."], "caution": "Some of these results are doubtful; see the notes after them.", "values": {"conductivity_W_per_m_K": 3.4, "conductivity_by_axis_W_per_m_K": {"a": 3.8, "b": 3.8, "c": 2.5}, "isotopically_pure_conductivity_W_per_m_K": 3.4, "conductivity_in_100_nm_grains_W_per_m_K": 2.6, "conductivity_by_axis_within_one_100_nm_grain_W_per_m_K": {"a": 3.0, "b": 3.0, "c": 2.0}, "frequency_below_which_heat_is_carried_in_100_nm_grains_cm-1": {"50%": 103, "90%": 357}, "percent_of_heat_by_the_lowest_three_branches_in_100_nm_grains": 45, "lattice_thermal_diffusivity_mm2_per_s": 1.7, "isochoric_heat_capacity_MJ_per_m3_K": 1.99, "heat_carriers": {"median_free_path_nm": 11, "median_speed_km_per_s": 2.9, "median_lifetime_ps": 5.7, "percent_of_heat_capacity_that_carries_half_the_heat": 1.7}, "frequency_below_which_heat_is_carried_cm-1": {"50%": 59, "90%": 350}, "percent_of_heat_by_frequency_cm-1": {"0 to 50": 46, "50 to 100": 14, "100 to 150": 7, "150 to 200": 4, "200 to 250": 3, "250 to 300": 6, "300 to 350": 9, "350 to 400": 6, "over 400": 4}, "percent_of_heat_by_branch": {"1": 20, "2": 20, "3": 16, "4": 1, "5": 1, "6": 1, "7 to 24": 41}, "modes_that_carry_the_most_heat": [{"branch": 3, "at": "q = (1/13, 0, 1/7)", "equivalent_wavevectors": 8, "frequency_cm-1": 39, "speed_km_per_s": 4.4, "lifetime_ps": 23, "percent_of_heat": 4.2}, {"branch": 3, "at": "q = (1/13, 0, 0)", "equivalent_wavevectors": 4, "frequency_cm-1": 32, "speed_km_per_s": 4.8, "lifetime_ps": 30, "percent_of_heat": 4.1}, {"branch": 1, "at": "q = (1/13, 1/13, 1/7)", "equivalent_wavevectors": 8, "frequency_cm-1": 29, "speed_km_per_s": 2.9, "lifetime_ps": 34, "percent_of_heat": 2.4}, {"branch": 1, "at": "q = (1/13, 0, 1/7)", "equivalent_wavevectors": 8, "frequency_cm-1": 21, "speed_km_per_s": 2.9, "lifetime_ps": 27, "percent_of_heat": 2.2}, {"branch": 1, "at": "q = (1/13, 0, 0)", "equivalent_wavevectors": 4, "frequency_cm-1": 10, "speed_km_per_s": 1.8, "lifetime_ps": 100, "percent_of_heat": 1.9}, {"branch": 2, "at": "q = (1/13, 0, 0)", "equivalent_wavevectors": 4, "frequency_cm-1": 19, "speed_km_per_s": 3.0, "lifetime_ps": 33, "percent_of_heat": 1.8}, {"branch": 2, "at": "q = (1/13, 1/13, 0)", "equivalent_wavevectors": 4, "frequency_cm-1": 27, "speed_km_per_s": 2.9, "lifetime_ps": 43, "percent_of_heat": 1.8}, {"branch": 2, "at": "q = (1/13, 0, 2/7)", "equivalent_wavevectors": 8, "frequency_cm-1": 35, "speed_km_per_s": 3.9, "lifetime_ps": 15, "percent_of_heat": 1.7}], "heat_capacity_weighted_anharmonic_linewidth_percent_of_frequency": 4.7, "cubic_forces_at_classical_thermal_displacements_percent_of_harmonic": 17, "four_phonon_percent_of_heat_carrying_phonons_scattering": 11, "tunnelling_percent_of_conductivity": 8}, "structure": {"cell": {"a": 4.122, "c": 8.411}, "sites": [["Ag", "1a", 0, 0, 0], ["Ba", "2h", 0.5, 0.5, 0.2794], ["Sc", "1b", 0, 0, 0.5], ["O", "2e", 0, 0.5, 0.5], ["O", "2g", 0, 0, 0.2394]], "relaxed_in": "r²SCAN", "starting_structure": "a calculated one, made by putting other elements into a structure from the Materials Project or the Crystallography Open Database and relaxing it with the learned potential PET-OMat"}, "ground_state": {"method": "r²SCAN", "program": "dft", "energy_above_hull_meV_per_atom": 0, "magnetic_order": "none"}, "notes_on_the_results": {"notes": ["The conductivity would be 13% higher without four-phonon scattering, and 1% lower in the relaxation-time approximation.", "Our own correction for the longest sound waves, which phono3py's mesh samples poorly, gives 10% of the conductivity.", "Tunnelling isn't calculated again for the mean values without four-phonon scattering, with one isotope of each element and in grains, but is held at 0.26 W/(m K).", "By the fitted force constants, the lowest optical mode at Γ is 79 cm⁻¹, moving the atoms mostly perpendicular to c, with 100% of its kinetic energy on Ba; and the lowest mode of the waves that double the cell, at Z, is 21 cm⁻¹, moving the atoms mostly perpendicular to c, with 73% of its kinetic energy on Ba, 16% on O and 11% on Sc. Under 40 cm⁻¹ the fit can be off by tens of cm⁻¹, and can hide a weak instability.", "At 300 K its phonons are strongly damped. Heat then also shifts their frequencies, which is left out, and can change the value by a third or more.", "A separate calculation of its harmonic spectrum, by frozen waves, found no imaginary mode at its own wavevectors."]}, "run_times": {"this_property": ["Drawing of randomly displaced supercells: 1 s on 4 vCPUs (AMD EPYC).", "r²SCAN single point, 92 runs: from 11 s (24 atoms, 6 k-points) to 33 s (40 atoms, 2×2×2 k-mesh) on 4 vCPUs (AMD EPYC), summing to 31 min.", "r²SCAN single point, 2 runs (40 atoms, 10 k-points): 11 s each on 16 vCPUs (AMD EPYC).", "r²SCAN DFPT permittivity and Born charges with their ground state (8 atoms, 100 k-points, further k-points of its own for the field's response): 30 s on 4 vCPUs (AMD EPYC).", "phono3py and FourPhonon, phonon Boltzmann transport with three-phonon scattering and randomly sampled four-phonon processes, after a fit of force constants to given forces (8 atoms, 1,183 three-phonon q-points): 2.1 min on 16 vCPUs (Intel Xeon).", "Together these used 2.8 vCPU-hours."]}}